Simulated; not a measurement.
{"series": "A molecule breaks one of a surface atom's bonds (the etchant: HF; the proton's relay: a group of the surface; the atom's end groups: F₃; the atom's bonds to the solid: 1; the earlier steps: 1 × HF; the kind of bond: one to the solid)", "what_changes": "the surface and its site", "about": "These values are gathered from the members' own records, and the series may have further members that aren't given here. A pair of members is compared in the methods that have both. The methods disagree on it if two put it in opposite orders, each by more than any stated margin, and it's otherwise too close to tell if one is within that margin. Signs are counted likewise. A percentage is null where the mean size is within the margin. Agreement between methods doesn't show that they're right.", "quantities": [{"quantity": "the adsorption energy, in eV", "methods_and_checks": ["Plane-wave PAW DFT on slabs in the DFT code, with no zero-point terms. A learned potential proposed the structures, r²SCAN+rVV10 converged them, and any other method is a single point on those. Where 17 saddles from the same search were set against experiments, mostly for small molecules on silicon and metals, r²SCAN+rVV10's energy from the gas was off by 0.38 eV on average (70% of their mean size), and too low in 16. Against seven measured activation energies of eliminations from silanes, halodisilanes and germanes in the gas, r²SCAN+rVV10 with zero-point terms was off by 0.18 eV on average (8%), and missed our mark on the changes between like reactions (0.28 eV off, or about 100% of their mean size). On those molecules ωB97M-V (7%) and CCSD(T) (5%) met our marks. The highest step of one atom's removal didn't predict the measured activation energies of eight whole etches of Si and SiO₂, and missed our mark. Three of those, all by halogens or their atoms, had a stage for which no path to a stable product was found, and the other five were off by 0.8 eV on average (about 80%). RPBE has no dispersion term, so can put a state that dispersion binds, as it does a large adsorbed molecule, far too high. The methods' agreement is therefore also counted without it. A value “on a cluster” is a hybrid's on the slab, corrected to the named method on a cluster that is cut from it, and so isn't independent of that hybrid's."], "members": [{"member": "amorphous SiO₂ with 4.1 OH per nm²; site 2; (*O)SiF₃; bond to *O (a back bond)", "note": "Its own record lists a doubt. Its path starts with one bond already parted, for which no saddle was located. Its path starts after some of the surface's atoms have changed their bonds, whose barrier wasn't calculated.", "r²SCAN+rVV10": -0.77, "CCSD(T) on a cluster": -0.66, "HSE06-D3(BJ)": -0.72, "rev-vdW-DF2": -0.69, "RPBE": -0.39, "ωB97M-V": -0.68}, {"member": "α-quartz SiO₂(0001) with 9.7 geminal silanols per nm²; site 1; (*O)SiF₃; bond to *O (a back bond)", "note": "Its own record lists a doubt.", "r²SCAN+rVV10": -0.68, "CCSD(T) on a cluster": -0.63, "HSE06-D3(BJ)": -0.59, "rev-vdW-DF2": -0.59, "RPBE": -0.37, "ωB97M-V": -0.62}], "agreement": {"margin": 0.03, "all methods but CCSD(T) on a cluster and RPBE": {"on_each_member's_sign": {"agree": 2, "disagree": 0}, "on_each_pair's_order": {"agree": 1, "disagree": 0}}, "all methods": {"on_each_member's_sign": {"agree": 2, "disagree": 0}, "on_each_pair's_order": {"agree": 0, "disagree": 0, "too_close_to_tell": 1}}, "HSE06-D3(BJ) against r²SCAN+rVV10": {"on_each_member's_sign": {"agree": 2, "disagree": 0}, "on_each_pair's_order": {"agree": 1, "disagree": 0}, "mean_difference": 0.07, "mean_absolute_difference_as_percent_of_the_mean_size": 9.7, "mean_absolute_difference_in_changes_between_members_as_percent_of_their_mean_size": 44.4}, "rev-vdW-DF2 against r²SCAN+rVV10": {"on_each_member's_sign": {"agree": 2, "disagree": 0}, "on_each_pair's_order": {"agree": 1, "disagree": 0}, "mean_difference": 0.085, "mean_absolute_difference_as_percent_of_the_mean_size": 11.7, "mean_absolute_difference_in_changes_between_members_as_percent_of_their_mean_size": 11.1}, "ωB97M-V against r²SCAN+rVV10": {"on_each_member's_sign": {"agree": 2, "disagree": 0}, "on_each_pair's_order": {"agree": 1, "disagree": 0}, "mean_difference": 0.075, "mean_absolute_difference_as_percent_of_the_mean_size": 10.3, "mean_absolute_difference_in_changes_between_members_as_percent_of_their_mean_size": 33.3}, "CCSD(T) on a cluster against r²SCAN+rVV10": {"on_each_member's_sign": {"agree": 2, "disagree": 0}, "on_each_pair's_order": {"agree": 0, "disagree": 0, "too_close_to_tell": 1}, "mean_difference": 0.08, "mean_absolute_difference_as_percent_of_the_mean_size": 11.0, "mean_absolute_difference_in_changes_between_members_as_percent_of_their_mean_size": 66.7}, "RPBE against r²SCAN+rVV10": {"on_each_member's_sign": {"agree": 2, "disagree": 0}, "on_each_pair's_order": {"agree": 0, "disagree": 0, "too_close_to_tell": 1}, "mean_difference": 0.345, "mean_absolute_difference_as_percent_of_the_mean_size": 47.6, "mean_absolute_difference_in_changes_between_members_as_percent_of_their_mean_size": 77.8}}}, {"quantity": "the reaction energy, in eV", "methods_and_checks": ["Plane-wave PAW DFT on slabs in the DFT code, with no zero-point terms. A learned potential proposed the structures, r²SCAN+rVV10 converged them, and any other method is a single point on those. Where 17 saddles from the same search were set against experiments, mostly for small molecules on silicon and metals, r²SCAN+rVV10's energy from the gas was off by 0.38 eV on average (70% of their mean size), and too low in 16. Against seven measured activation energies of eliminations from silanes, halodisilanes and germanes in the gas, r²SCAN+rVV10 with zero-point terms was off by 0.18 eV on average (8%), and missed our mark on the changes between like reactions (0.28 eV off, or about 100% of their mean size). On those molecules ωB97M-V (7%) and CCSD(T) (5%) met our marks. The highest step of one atom's removal didn't predict the measured activation energies of eight whole etches of Si and SiO₂, and missed our mark. Three of those, all by halogens or their atoms, had a stage for which no path to a stable product was found, and the other five were off by 0.8 eV on average (about 80%). RPBE has no dispersion term, so can put a state that dispersion binds, as it does a large adsorbed molecule, far too high. The methods' agreement is therefore also counted without it. A value “on a cluster” is a hybrid's on the slab, corrected to the named method on a cluster that is cut from it, and so isn't independent of that hybrid's."], "members": [{"member": "amorphous SiO₂ with 4.1 OH per nm²; site 2; (*O)SiF₃; bond to *O (a back bond)", "note": "Its own record lists a doubt. Its path starts after some of the surface's atoms have changed their bonds, whose barrier wasn't calculated. It's to the lowest product found. The path's own is +0.01 eV in r²SCAN+rVV10.", "r²SCAN+rVV10": -0.16, "CCSD(T) on a cluster": -0.12, "HSE06-D3(BJ)": -0.12, "rev-vdW-DF2": -0.23, "RPBE": -0.54, "ωB97M-V": -0.12}, {"member": "α-quartz SiO₂(0001) with 9.7 geminal silanols per nm²; site 1; (*O)SiF₃; bond to *O (a back bond)", "note": "Its own record lists a doubt.", "r²SCAN+rVV10": -0.22, "CCSD(T) on a cluster": -0.23, "HSE06-D3(BJ)": -0.24, "rev-vdW-DF2": -0.38, "RPBE": -1.08, "ωB97M-V": -0.17}], "agreement": {"margin": 0.03, "all methods but CCSD(T) on a cluster and RPBE": {"on_each_member's_sign": {"agree": 2, "disagree": 0}, "on_each_pair's_order": {"agree": 1, "disagree": 0}}, "all methods": {"on_each_member's_sign": {"agree": 2, "disagree": 0}, "on_each_pair's_order": {"agree": 1, "disagree": 0}}, "HSE06-D3(BJ) against r²SCAN+rVV10": {"on_each_member's_sign": {"agree": 2, "disagree": 0}, "on_each_pair's_order": {"agree": 1, "disagree": 0}, "mean_difference": 0.01, "mean_absolute_difference_as_percent_of_the_mean_size": 15.8, "mean_absolute_difference_in_changes_between_members_as_percent_of_their_mean_size": 100.0}, "rev-vdW-DF2 against r²SCAN+rVV10": {"on_each_member's_sign": {"agree": 2, "disagree": 0}, "on_each_pair's_order": {"agree": 1, "disagree": 0}, "mean_difference": -0.115, "mean_absolute_difference_as_percent_of_the_mean_size": 60.5, "mean_absolute_difference_in_changes_between_members_as_percent_of_their_mean_size": 150.0}, "ωB97M-V against r²SCAN+rVV10": {"on_each_member's_sign": {"agree": 2, "disagree": 0}, "on_each_pair's_order": {"agree": 1, "disagree": 0}, "mean_difference": 0.045, "mean_absolute_difference_as_percent_of_the_mean_size": 23.7, "mean_absolute_difference_in_changes_between_members_as_percent_of_their_mean_size": 16.7}, "CCSD(T) on a cluster against r²SCAN+rVV10": {"on_each_member's_sign": {"agree": 2, "disagree": 0}, "on_each_pair's_order": {"agree": 1, "disagree": 0}, "mean_difference": 0.015, "mean_absolute_difference_as_percent_of_the_mean_size": 13.2, "mean_absolute_difference_in_changes_between_members_as_percent_of_their_mean_size": 83.3}, "RPBE against r²SCAN+rVV10": {"on_each_member's_sign": {"agree": 2, "disagree": 0}, "on_each_pair's_order": {"agree": 1, "disagree": 0}, "mean_difference": -0.62, "mean_absolute_difference_as_percent_of_the_mean_size": 326.3, "mean_absolute_difference_in_changes_between_members_as_percent_of_their_mean_size": 800.0}}}]}